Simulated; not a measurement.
{"formula": "C18H12Lu2O14", "space_group": "P-1", "property": "surface energy and band edges", "of": {"face": "(1 -1 1)", "terminations": ["O (out of CO), with O (out of HO2) at 0.73 Å, CH (out of CH2) at 1.12 Å, CH (out of CH2) at 1.52 Å and O at 1.85 Å beneath it as cut", "H (out of CH2), with H (out of CH2) at 0.38 Å, O at 0.75 Å, HO (out of HO2) at 0.90 Å, CH at 1.31 Å, C (out of CO) at 1.60 Å and LuCO2 at 1.95 Å beneath it as cut"]}, "method": {"name": "r²SCAN+rVV10 on a slab", "program": "dft"}, "notes": ["The cut isn't flat, but goes round some atoms.", "The cut breaks 3.8 Lu–O (2.30 to 2.32 Å) bonds per nm², besides 1.9 H···O (1.70 Å) hydrogen bonds, for the two new faces together.", "The slab's two sides differ, so its energy and stress are their means, and any pair of numbers is in the order of the terminations.", "The slab is bare and stoichiometric. A learned potential (PET-OMat) chose its cut.", "The remaining notes are on the crystal's structure and ground state.", "The gap in r²SCAN+rVV10 is typically 20 to 30% too narrow, by our tests."], "caution": "Some of these results are doubtful; see the notes after them.", "structure": {"cell": {"a": 6.957, "b": 7.426, "c": 10.077, "alpha": 74.88, "beta": 71.67, "gamma": 87.99}, "sites": [["Lu", "2i", 0.1886, 0.2836, 0.4863], ["H", "2i", 0.228, 0.4101, 0.1489], ["H", "2i", 0.182, 0.8046, 0.0889], ["H", "2i", 0.3398, 0.3887, 0.8959], ["H", "2i", 0.276, 0.6606, 0.332], ["H", "2i", 0.4314, 0.8085, 0.8497], ["H", "2i", 0.4937, 0.5859, 0.333], ["C", "2i", 0.0639, 0.4905, 0.8565], ["C", "2i", 0.126, 0.4659, 0.7077], ["C", "2i", 0.1281, 0.4477, 0.0839], ["C", "2i", 0.1913, 0.4373, 0.9415], ["C", "2i", 0.212, 0.9886, 0.2794], ["C", "2i", 0.3222, 0.8888, 0.0496], ["C", "2i", 0.3602, 0.997, 0.1339], ["C", "2i", 0.4176, 0.9285, 0.5575], ["C", "2i", 0.4613, 0.8909, 0.9161], ["O", "2i", 0.0317, 0.5374, 0.6193], ["O", "2i", 0.1117, 0.8344, 0.3485], ["O", "2i", 0.198, 0.1291, 0.3273], ["O", "2i", 0.2471, 0.9887, 0.6062], ["O", "2i", 0.2672, 0.357, 0.6723], ["O", "2i", 0.3583, 0.5502, 0.3346], ["O", "2i", 0.4707, 0.7638, 0.5921]], "relaxed_in": "r²SCAN+rVV10", "starting_structure": "a measured one from the Crystallography Open Database", "slab": {"atoms": 230, "thickness_A": 22.4, "surface_cell": {"a": 10.29, "b": 10.35, "gamma": 85.3}}}, "values": {"mean_surface_energy_J_per_m2": null, "ionisation_energy_eV": null, "electron_affinity_eV": null}, "ground_state": {"method": "r²SCAN+rVV10", "program": "dft", "energy_above_hull_meV_per_atom": 130, "magnetic_order": "none"}, "notes_on_the_results": {"notes": ["As cut, the slab has an electric field inside, from a polar cut or from charge that passes between its sides, and it wasn't relaxed. Another termination of this face needn't have one. Such a field tilts a slab's levels, and makes its energy depend on its thickness. So its figures are unreliable, and none is given as a value."], "on_the_method": {"known_error": "None applies, since it gives no value."}}, "run_times": {"this_property": ["The learned potential PET-OMat, first guess at the structure, which DFT may not use (46 atoms): 16 s on 4 vCPUs (Intel Xeon).", "The learned potential PET-OMat, screening and relaxations of candidate slabs, 8 runs: from 11 s (at most 128 atoms) to 30 min (at most 200 atoms, 8 faces) on 16 vCPUs (AMD EPYC), summing to 84 min.", "r²SCAN+rVV10 relaxation in a fixed cell, 2 runs (4 k-points, cell with vacuum): 1.7 min (138 atoms, 16 steps) and 2.1 min (230 atoms, 11 steps) on 16 vCPUs (AMD EPYC).", "r²SCAN+rVV10 single point, 20 runs: from 6 s (46 atoms, 24 k-points) to 20 min (230 atoms, 36 k-points, cell with vacuum) on 16 vCPUs, summing to 58 min.", "r²SCAN+rVV10 single point with band energies, 3 runs: from 6 s (46 atoms, 12 k-points, bands at 1 k-point) to 3.2 min (230 atoms, 6 k-points, bands at 14 k-points, cell with vacuum) on 16 vCPUs (AMD EPYC), summing to 3.4 min.", "HSE06 single point with band energies (46 atoms, 12 k-points, bands at 3 k-points): 63 s on 16 vCPUs (Intel Xeon).", "HSE06 single point (138 atoms, 4 k-points, cell with vacuum): 2.8 min on 16 vCPUs (AMD EPYC).", "Together these used 41 vCPU-hours.", "These runs were for 5 cuts of its faces together."]}}